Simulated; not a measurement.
{"formula": "Cs2MgPd3F12", "space_group": "R-3m", "property": "magnetic ground state among collinear orders", "method": {"name": "r²SCAN", "program": "dft", "known_error": "On oxides and halides that come out as metals without a U in our tests, it told rightly whether a magnet has a net moment or is an antiferromagnet in 25 of 44, and gave moments to 32 of 38 that have no magnetic order. Its competing phases and elements may have used any of our builds. Put on one zero, their energies agreed within 0.13 meV per atom in nine of ten, but about one magnetic run in fifty ended in another state."}, "notes": ["The moments are spins alone, and a site's is that within a sphere whose radius is about 0.4 of its atom's shortest bond.", "A label such as F1 counts that element's sites, in the structure's order.", "Without a U, r²SCAN can turn an insulating oxide or halide with moments into a metal.", "r²SCAN can give a metal moments that are too large, or that the real one lacks, and can choose the wrong order."], "caution": "Some of these results are doubtful; see the notes after them.", "structure": {"cell": {"a": 7.657, "c": 17.861}, "sites": [["Cs", "6c", 0, 0, 0.3665], ["Mg", "3a", 0, 0, 0], ["Pd", "9d", 0.5, 0, 0.5], ["F", "18h", 0.1318, 0.8682, 0.1966], ["F", "18h", 0.1257, 0.8743, 0.941]], "relaxed_in": "r²SCAN", "starting_structure": "a calculated one from the Alexandria database"}, "values": {"magnetic_order": "antiferromagnetic", "kind_of_order_is_decided_in_this_method": false, "net_moment_μB_per_formula_unit": 0.0, "site_moments_μB": {"Pd": [0.96, -0.96, 0.51, -0.51], "F1": [0.06, -0.06, 0.01, -0.01], "F2": [0.04, -0.04, 0.01, -0.01]}, "list_of_orders": [{"order": "parallel spins", "energy_meV_per_magnetic_atom": 0}, {"order": "spins opposed in none of the Pd–Pd pairs at 3.79 Å, all at 6.42 Å and none at 6.57 Å", "energy_meV_per_magnetic_atom": 1.2}, {"order": "the ground state's order (spins opposed in 2/3 of the Pd–Pd pairs at 3.79 Å, 1/3 at 6.42 Å and 2/3 at 6.57 Å)", "energy_meV_per_magnetic_atom": 24}, {"order": "spins opposed in 2/3 of the Pd–Pd pairs at 3.79 Å, 2/3 at 6.42 Å and 2/3 at 6.57 Å", "energy_meV_per_magnetic_atom": 26}]}, "ground_state": {"method": "r²SCAN", "program": "dft", "energy_above_hull_meV_per_atom": 31}, "notes_on_the_results": {"notes": ["By their coarse meshes of k-points, the list's energies can be several meV off.", "The magnetic order is undecided, since the lowest states are too close to rank with confidence. One of them has a net moment of 2.0 μB per formula unit, and the values are for another. Spins are opposed in 2/3 of the Pd–Pd pairs at 3.83 Å.", "This is the lowest state found from eight collinear starts. The list's distances and energies, per Pd, are from rougher runs with fewer k-points, on the structure relaxed from parallel spins. With the two compared states relaxed and with the full k-points, this state lies 46 meV per Pd below parallel spins. The list leaves out further states, from +29 up.", "In its magnetic order, a distortion strains the crystal by up to 1.9% and shifts atoms by up to 0.09 Å, which is averaged out in the structure that is given. Before that averaging, 2/3 of Pd has 6 F (2 at 2.03, 2 at 2.04 and 2 at 2.15 Å) and 1/3 has 6 F (2 at 1.93 and 4 at 2.07 Å)."]}}